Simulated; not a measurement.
{"formula": "Sr8PtSi2O14", "space_group": "C2", "property": "Raman spectrum", "method": {"name": "harmonic modes at Γ, from force constants, Born charges and Raman tensors by perturbation theory in r²SCAN, with Placzek's formula for a powder's areas at 532 nm and 300 K, off resonance", "program": "The DFT code, with our own scripts for the modes, their symmetries and their areas", "known_error": "In our tests on 40 insulators, half of 110 measured Raman lines were met within 1.4%, and nine in ten within 7%; the line of largest area was the one that is measured strongest in 8 of 10 crystals (whose spectra we took from memory), and no efficiency was set against a measured one."}, "notes": ["Strongest means of largest area. Widths aren't calculated, and a narrow line may stand taller.", "Only a few kinds of bond are examined in naming a mode's motion, so it may also stretch others.", "Stability away from Γ wasn't calculated.", "The values leave out spin–orbit coupling.", "The remaining notes are on the crystal's structure and ground state.", "In our tests on compounds of Rh, Ir, Pd, Pt or Au with oxygen or a halogen, the gap in r²SCAN was typically 30 to 50% narrower than HSE06's, which may itself be too wide."], "caution": "Some of these results are doubtful; see the notes after them.", "values": {"lines_allowed_by_symmetry": 72, "strongest_line_cm-1": 493, "strongest_line_percent_of_area": 17, "strongest_line_efficiency_1e-9_per_cm_per_sr": 69, "total_efficiency_1e-9_per_cm_per_sr": 400, "lines": [{"frequency_cm-1": 39, "symmetry": "B", "area_percent_of_strongest": null, "kinetic_energy_and_motion": "O 49%, Sr 43%"}, {"frequency_cm-1": 68, "symmetry": "A", "area_percent_of_strongest": 37, "kinetic_energy_and_motion": "O 62%, Sr 32%"}, {"frequency_cm-1": 76, "symmetry": "B", "area_percent_of_strongest": 14, "kinetic_energy_and_motion": "Sr 84%, O 15%"}, {"frequency_cm-1": 83, "symmetry": "A", "area_percent_of_strongest": 10, "kinetic_energy_and_motion": "Sr 75%, O 24%"}, {"frequency_cm-1": 83, "symmetry": "B", "area_percent_of_strongest": 17, "kinetic_energy_and_motion": "Sr 71%, O 28%"}, {"frequency_cm-1": 91, "symmetry": "B", "area_percent_of_strongest": 10, "kinetic_energy_and_motion": "Sr 69%, O 30%"}, {"frequency_cm-1": 98, "symmetry": "A", "area_percent_of_strongest": 2, "kinetic_energy_and_motion": "Sr 89%"}, {"frequency_cm-1": 103, "symmetry": "A", "area_percent_of_strongest": 2, "kinetic_energy_and_motion": "Sr 78%, O 18%"}, {"frequency_cm-1": 110, "symmetry": "B", "area_percent_of_strongest": 1, "kinetic_energy_and_motion": "Sr 79%"}, {"frequency_cm-1": 114, "symmetry": "B", "area_percent_of_strongest": "<1", "kinetic_energy_and_motion": "Sr 83%"}, {"frequency_cm-1": 116, "symmetry": "A", "area_percent_of_strongest": 2, "kinetic_energy_and_motion": "Sr 56%, O 23%, Pt 19%"}, {"frequency_cm-1": 120, "symmetry": "B", "area_percent_of_strongest": "<1", "kinetic_energy_and_motion": "Sr 59%, O 23%, Pt 17%"}, {"frequency_cm-1": 122, "symmetry": "A", "area_percent_of_strongest": 1, "kinetic_energy_and_motion": "Sr 86%"}, {"frequency_cm-1": 125, "symmetry": "A", "area_percent_of_strongest": 2, "kinetic_energy_and_motion": "Sr 64%, O 25%"}, {"frequency_cm-1": 132, "symmetry": "B", "area_percent_of_strongest": 1, "kinetic_energy_and_motion": "Sr 74%"}, {"frequency_cm-1": 133, "symmetry": "A", "area_percent_of_strongest": 3, "kinetic_energy_and_motion": "Sr 86%"}, {"frequency_cm-1": 136, "symmetry": "B", "area_percent_of_strongest": "<1", "kinetic_energy_and_motion": "Sr 51%, Pt 26%, O 21%"}, {"frequency_cm-1": 141, "symmetry": "A", "area_percent_of_strongest": 5, "kinetic_energy_and_motion": "Sr 83%"}, {"frequency_cm-1": 142, "symmetry": "B", "area_percent_of_strongest": 4, "kinetic_energy_and_motion": "O 71%, Sr 15%"}, {"frequency_cm-1": 149, "symmetry": "A", "area_percent_of_strongest": 8, "kinetic_energy_and_motion": "Sr 47%, O 31%, Pt 16%"}, {"frequency_cm-1": 160, "symmetry": "B", "area_percent_of_strongest": "<1", "kinetic_energy_and_motion": "Sr 67%, O 30%"}, {"frequency_cm-1": 163, "symmetry": "A", "area_percent_of_strongest": 4, "kinetic_energy_and_motion": "Sr 83%"}, {"frequency_cm-1": 164, "symmetry": "B", "area_percent_of_strongest": 2, "kinetic_energy_and_motion": "O 41%, Sr 37%, Pt 18%"}, {"frequency_cm-1": 171, "symmetry": "B", "area_percent_of_strongest": "<1", "kinetic_energy_and_motion": "Sr 51%, O 34%"}, {"frequency_cm-1": 174, "symmetry": "A", "area_percent_of_strongest": 2, "kinetic_energy_and_motion": "Sr 58%, O 40%"}, {"frequency_cm-1": 176, "symmetry": "A", "area_percent_of_strongest": 2, "kinetic_energy_and_motion": "Sr 58%, O 36%"}, {"frequency_cm-1": 179, "symmetry": "B", "area_percent_of_strongest": "<1", "kinetic_energy_and_motion": "Sr 61%, O 35%"}, {"frequency_cm-1": 184, "symmetry": "A", "area_percent_of_strongest": 6, "kinetic_energy_and_motion": "Sr 69%, O 28%"}, {"frequency_cm-1": 185, "symmetry": "B", "area_percent_of_strongest": 1, "kinetic_energy_and_motion": "Sr 56%, O 27%, Pt 15%"}, {"frequency_cm-1": 192, "symmetry": "B", "area_percent_of_strongest": 1, "kinetic_energy_and_motion": "O 49%, Sr 40%"}, {"frequency_cm-1": 194, "symmetry": "B", "area_percent_of_strongest": 2, "kinetic_energy_and_motion": "O 58%, Sr 38%"}, {"frequency_cm-1": 198, "symmetry": "A", "area_percent_of_strongest": 10, "kinetic_energy_and_motion": "Sr 67%, O 29%"}, {"frequency_cm-1": 216, "symmetry": "B", "area_percent_of_strongest": 2, "kinetic_energy_and_motion": "O 53%, Sr 39%"}, {"frequency_cm-1": 217, "symmetry": "A", "area_percent_of_strongest": 10, "kinetic_energy_and_motion": "Sr 50%, O 43%"}, {"frequency_cm-1": 221, "symmetry": "B", "area_percent_of_strongest": 1, "kinetic_energy_and_motion": "O 54%, Sr 33%"}, {"frequency_cm-1": 230, "symmetry": "A", "area_percent_of_strongest": 4, "kinetic_energy_and_motion": "O 74%"}, {"frequency_cm-1": 246, "symmetry": "B", "area_percent_of_strongest": "<1", "kinetic_energy_and_motion": "O 69%, Sr 20%"}, {"frequency_cm-1": 258, "symmetry": "A", "area_percent_of_strongest": 2, "kinetic_energy_and_motion": "O 66%, Sr 17%, Si 16%"}, {"frequency_cm-1": 273, "symmetry": "A", "area_percent_of_strongest": "<1", "kinetic_energy_and_motion": "O 85%"}, {"frequency_cm-1": 281, "symmetry": "A", "area_percent_of_strongest": 1, "kinetic_energy_and_motion": "O 84%"}, {"frequency_cm-1": 295, "symmetry": "B", "area_percent_of_strongest": 6, "kinetic_energy_and_motion": "O 99%"}, {"frequency_cm-1": 298, "symmetry": "A", "area_percent_of_strongest": "<1", "kinetic_energy_and_motion": "O 91%"}, {"frequency_cm-1": 335, "symmetry": "A", "area_percent_of_strongest": "<1", "kinetic_energy_and_motion": "O 98%"}, {"frequency_cm-1": 345, "symmetry": "B", "area_percent_of_strongest": "<1", "kinetic_energy_and_motion": "O 95%"}, {"frequency_cm-1": 362, "symmetry": "A", "area_percent_of_strongest": 5, "kinetic_energy_and_motion": "O 99%; bends SiO₄ groups"}, {"frequency_cm-1": 369, "symmetry": "A", "area_percent_of_strongest": 2, "kinetic_energy_and_motion": "O 96%; bends SiO₄ groups"}, {"frequency_cm-1": 378, "symmetry": "B", "area_percent_of_strongest": 1, "kinetic_energy_and_motion": "O 96%; bends SiO₄ groups"}, {"frequency_cm-1": 386, "symmetry": "B", "area_percent_of_strongest": "<1", "kinetic_energy_and_motion": "O 94%"}, {"frequency_cm-1": 388, "symmetry": "A", "area_percent_of_strongest": 5, "kinetic_energy_and_motion": "O 97%"}, {"frequency_cm-1": 400, "symmetry": "B", "area_percent_of_strongest": "<1", "kinetic_energy_and_motion": "O 98%"}, {"frequency_cm-1": 419, "symmetry": "B", "area_percent_of_strongest": "<1", "kinetic_energy_and_motion": "O 81%, Pt 16%; stretches Pt–O"}, {"frequency_cm-1": 435, "symmetry": "A", "area_percent_of_strongest": 8, "kinetic_energy_and_motion": "O 94%"}, {"frequency_cm-1": 457, "symmetry": "B", "area_percent_of_strongest": "<1", "kinetic_energy_and_motion": "O 88%"}, {"frequency_cm-1": 488, "symmetry": "A", "area_percent_of_strongest": 58, "kinetic_energy_and_motion": "O 73%, Si 26%; bends SiO₄ groups"}, {"frequency_cm-1": 493, "symmetry": "A", "area_percent_of_strongest": 100, "kinetic_energy_and_motion": "O 95%; stretches Pt–O"}, {"frequency_cm-1": 496, "symmetry": "B", "area_percent_of_strongest": 13, "kinetic_energy_and_motion": "O 71%, Si 27%; bends SiO₄ groups"}, {"frequency_cm-1": 510, "symmetry": "B", "area_percent_of_strongest": 3, "kinetic_energy_and_motion": "O 76%, Si 23%; bends SiO₄ groups"}, {"frequency_cm-1": 514, "symmetry": "A", "area_percent_of_strongest": 11, "kinetic_energy_and_motion": "O 79%, Si 20%; bends SiO₄ groups"}, {"frequency_cm-1": 522, "symmetry": "B", "area_percent_of_strongest": 1, "kinetic_energy_and_motion": "O 78%, Si 20%; bends SiO₄ groups"}, {"frequency_cm-1": 524, "symmetry": "A", "area_percent_of_strongest": 2, "kinetic_energy_and_motion": "O 80%, Si 18%; bends SiO₄ groups"}, {"frequency_cm-1": 555, "symmetry": "A", "area_percent_of_strongest": "<1", "kinetic_energy_and_motion": "O 88%; stretches Pt–O"}, {"frequency_cm-1": 600, "symmetry": "B", "area_percent_of_strongest": 49, "kinetic_energy_and_motion": "O 95%; stretches Pt–O"}, {"frequency_cm-1": 615, "symmetry": "B", "area_percent_of_strongest": 22, "kinetic_energy_and_motion": "O 94%; stretches Pt–O"}, {"frequency_cm-1": 649, "symmetry": "A", "area_percent_of_strongest": 60, "kinetic_energy_and_motion": "O 99%; stretches Pt–O"}, {"frequency_cm-1": 843, "symmetry": "B", "area_percent_of_strongest": "<1", "kinetic_energy_and_motion": "O 99%; stretches Si–O symmetrically"}, {"frequency_cm-1": 844, "symmetry": "A", "area_percent_of_strongest": 43, "kinetic_energy_and_motion": "O 99%; stretches Si–O symmetrically"}, {"frequency_cm-1": 892, "symmetry": "A", "area_percent_of_strongest": "<1", "kinetic_energy_and_motion": "O 56%, Si 44%; stretches Si–O antisymmetrically"}, {"frequency_cm-1": 903, "symmetry": "B", "area_percent_of_strongest": 3, "kinetic_energy_and_motion": "O 57%, Si 43%; stretches Si–O antisymmetrically"}, {"frequency_cm-1": 909, "symmetry": "B", "area_percent_of_strongest": "<1", "kinetic_energy_and_motion": "O 54%, Si 46%; stretches Si–O antisymmetrically"}, {"frequency_cm-1": 925, "symmetry": "A", "area_percent_of_strongest": 4, "kinetic_energy_and_motion": "O 55%, Si 45%; stretches Si–O antisymmetrically"}, {"frequency_cm-1": 942, "symmetry": "B", "area_percent_of_strongest": "<1", "kinetic_energy_and_motion": "O 57%, Si 43%; stretches Si–O antisymmetrically"}, {"frequency_cm-1": 951, "symmetry": "A", "area_percent_of_strongest": 3, "kinetic_energy_and_motion": "O 55%, Si 45%; stretches Si–O antisymmetrically"}], "optical_modes_by_where_symmetry_allows_them": {"Raman and infrared": "36A + 36B"}, "mean_electronic_permittivity": 3.49}, "structure": {"cell": {"a": 18.93, "b": 5.729, "c": 7.183, "beta": 110.54}, "sites": [["Sr", "4c", 0.0225, 0, 0.8007], ["Sr", "4c", 0.0924, 0.4808, 0.4596], ["Sr", "4c", 0.167, 0.5014, 0.9956], ["Sr", "4c", 0.1852, 0.9958, 0.292], ["Pt", "2a", 0, 0.5003, 0], ["Si", "4c", 0.1712, 0.9787, 0.7063], ["O", "4c", 0.0383, 0.5033, 0.7598], ["O", "4c", 0.0802, 0.261, 0.1414], ["O", "4c", 0.0799, 0.7381, 0.1406], ["O", "4c", 0.0874, 0.0205, 0.541], ["O", "4c", 0.1737, 0.0283, 0.9315], ["O", "4c", 0.1974, 0.7086, 0.6965], ["O", "4c", 0.2302, 0.1551, 0.6565]], "relaxed_in": "r²SCAN", "starting_structure": "a calculated one from the Materials Project"}, "ground_state": {"method": "r²SCAN", "program": "dft", "energy_above_hull_meV_per_atom": 3, "magnetic_order": "none"}, "notes_on_the_results": {"notes": ["Its lines under 50 cm⁻¹ aren't counted among the strongest, in the shares or in the efficiencies. They lie close to the laser's own line, and their areas go nearly as the inverse square of an unsure frequency. As calculated, and in percent of the strongest line above 50 cm⁻¹, the area is 22 at 39 cm⁻¹.", "In the vibration at 493 cm⁻¹, with the largest move of an atom taken as 0.1 Å, the first-order changes of length include −0.01 to +0.10 Å for Pt–O (2.02 to 2.09 Å long, and changing most at 2.09) and −0.10 to +0.02 Å for Sr–O (2.41 to 2.89 Å long, and changing most at 2.69).", "For the three strongest lines above 50 cm⁻¹, the sites with at least 15% of the kinetic energy are: O1 (82%) in the A line at 493 cm⁻¹; O3 (56%) and O2 (42%) in the A line at 649 cm⁻¹; Si (26%), O4 (17%), O6 (17%), O5 (16%) and O7 (15%) in the A line at 488 cm⁻¹. An element's sites are numbered in the structure's order.", "With a least direct gap of only 2.76 eV in r²SCAN, the Raman strengths are rough, and in our test a gap of 1.2 eV gave ZnO the wrong strongest line. They grow fast as a gap narrows, so any error in the gap shows in them, and a laser of 2.33 eV that is near the real gap, or above it, gives other strengths, by resonance.", "Polar modes are given at their transverse frequencies, with only the Raman area that is scattered within about 15 cm⁻¹ of those. Their longitudinal and oblique waves scatter at other frequencies, up to 978 cm⁻¹, and are left out of the lines, the total and the shares."]}, "run_times": {"this_property": ["r²SCAN DFPT Γ-point phonons, permittivity and Born charges with their ground state (25 atoms, 48 k-points, further k-points of its own for the field's response): 2.1 min on 16 vCPUs (AMD EPYC).", "r²SCAN DFPT Raman tensors and χ⁽²⁾ with their ground state (25 atoms, 4×4×4 k-mesh, further k-points of its own for the field's response): 3.4 min on 16 vCPUs (AMD EPYC).", "Together these used 89 vCPU-minutes."]}}